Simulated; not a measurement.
{"formula": "K3Y3SnS8", "space_group": "R-3m", "property": "effective masses", "method": {"name": "r²SCAN+rVV10 without spin–orbit coupling or phonons, as the bare bands' conductivity masses, averaged over each edge's carriers at 300 K", "program": "The DFT code and BoltzTraP2 26.3.1", "known_error": "In our tests against HSE06 with spin–orbit coupling, r²SCAN's mean masses were 8% off for the electrons of 12 semiconductors and 13% off for the holes of nine, which were mostly too light."}, "notes": ["A carrier's mass is the harmonic mean over directions.", "The distance to the next band is the least at one k-point, among the states within 0.1 eV of the edge.", "Spin–orbit coupling on its heavy atoms can change the masses markedly.", "Spin–orbit coupling splits a degenerate valence top, and can make the holes' density-of-states mass lighter."], "caution": "The crystal's structure or ground state is in some doubt; see the notes after the results.", "structure": {"cell": {"a": 7.899, "c": 22.209}, "sites": [["K", "9d", 0.5, 0, 0.5], ["Y", "9e", 0.5, 0, 0], ["Sn", "3a", 0, 0, 0], ["S", "6c", 0, 0, 0.2659], ["S", "18h", 0.1582, 0.8418, 0.0656]], "relaxed_in": "r²SCAN+rVV10", "starting_structure": "a calculated one from the Alexandria database"}, "values": {"electron_mass_mₑ": 0.38, "electron_masses_by_direction_mₑ": {"in the ab plane": 0.28, "along c": 1.4}, "electron_density_of_states_mass_mₑ": 0.45, "effective_density_of_conduction_states_at_300_K_per_cm3": 7.7e+18, "conduction_bottom_at": "Γ", "distance_to_the_next_conduction_band_eV": 1.92, "hole_mass_mₑ": 1.0, "hole_masses_by_direction_mₑ": {"in the ab plane": 0.71, "along c": 6.1}, "hole_density_of_states_mass_mₑ": 2.0, "effective_density_of_valence_states_at_300_K_per_cm3": 7.3e+19, "valence_top_at": "Γ", "distance_to_the_next_valence_band_eV": 0.0}, "ground_state": {"method": "r²SCAN+rVV10", "program": "dft", "energy_above_hull_meV_per_atom": 25, "magnetic_order": "none"}, "notes_on_the_results": {"notes": ["Two bands meet at the valence top, to within 5 meV.", "The remaining notes are on the crystal's structure and ground state.", "At its size, the gap in r²SCAN+rVV10 is typically 20 to 40% too narrow, by our tests, and can be under half the real one."]}, "run_times": {"this_property": ["r²SCAN+rVV10 single point with band energies, 5 runs (15 atoms, 25 k-points): from 7 s (bands at 24 k-points) to 27 s (bands at 320 k-points) on 16 vCPUs (Intel Xeon), summing to 81 s.", "r²SCAN+rVV10 single point with band energies (15 atoms, 25 k-points, bands at 12 k-points): 13 s on 4 vCPUs (Intel Xeon).", "BoltzTraP2, band interpolation and Boltzmann transport (15 atoms, 5 bands, 227 irreducible k-points): 9 s on 4 vCPUs (AMD EPYC).", "Together these used 23 vCPU-minutes."]}}